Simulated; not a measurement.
{"formula": "Ti2MnCoRh2Ga2", "space_group": "P-4m2", "property": "plasma frequency and Fermi velocity", "method": {"name": "r²SCAN", "program": "The DFT code and BoltzTraP2 26.3.1", "known_error": "In our tests on 28 metals, its plasma frequencies missed the measured ones by 13% in the median and were mostly too high, most of all in the magnets Fe and FeSn, at 1.7 and 2.6 times the measured."}, "notes": ["BoltzTraP2 interpolated the bands from 180 irreducible k-points. The sums over the Fermi surface are at 300 K, without spin–orbit coupling. The plasma frequency is Drude's, unscreened. All electrons are taken to have one mean free path λ, which isn't calculated. Correlations that make electrons heavier are left out.", "These are the figures of the magnetic order that is given, and can change much with that order.", "The remaining notes are on the crystal's structure and ground state.", "r²SCAN puts the magnetic metals Cr, Fe and Co too low in energy beside many of their compounds, so one that has been made can seem unstable, most of all where that element is among its competing phases.", "r²SCAN can give a metal moments that are too large, or that the real one lacks, and can choose the wrong order."], "values": {"plasma_frequency_eV": 2.62, "rms_fermi_velocity_1e5_m_per_s": 3.23, "resistivity_times_mean_free_path_1e-16_ohm_m2": 25.5, "lowest_plasma_frequency_eV": 2.58, "highest_plasma_frequency_eV": 2.64, "resistivity_times_mean_free_path_along_best_axis_1e-16_ohm_m2": 24.9, "resistivity_times_mean_free_path_along_worst_axis_1e-16_ohm_m2": 26.7, "spin_polarisation_of_current_percent": 46}, "structure": {"cell": {"a": 4.247, "c": 6.115}, "sites": [["Ti", "2g", 0, 0.5, 0.2591], ["Mn", "1a", 0, 0, 0], ["Co", "1c", 0.5, 0.5, 0.5], ["Rh", "1b", 0.5, 0.5, 0], ["Rh", "1d", 0, 0, 0.5], ["Ga", "2g", 0, 0.5, 0.7431]], "relaxed_in": "r²SCAN", "starting_structure": "a calculated one from the Open Quantum Materials Database"}, "ground_state": {"method": "r²SCAN", "program": "dft", "energy_above_hull_meV_per_atom": 18, "magnetic_order": "ferrimagnetic"}, "notes_on_the_results": {"notes": ["The plasma frequency is 2.64 eV in the ab plane and 2.58 along c, with a root mean square of 2.62.", "The resistivity times λ is 24.9 × 10⁻¹⁶ Ω m² in the ab plane and 26.7 along c, with a harmonic mean of 25.5.", "The mean plasma frequency is 2.23 eV for the majority spin and 1.36 eV for the minority spin, which add in squares. In these sums the two spins have 0.15 and 0.20 states per eV and atom, with root-mean-square velocities of 4.19 and 2.24 × 10⁵ m/s. With one relaxation time, the current's spin polarisation is 46%, in favour of the majority spin."]}, "run_times": {"this_property": ["r²SCAN single point with band energies, 3 runs (8 atoms, 768 k-points, spin-polarised): from 19 s (bands at 75 k-points) to 31 s (bands at 320 k-points) on 16 vCPUs (AMD EPYC), summing to 74 s.", "BoltzTraP2, band interpolation and Boltzmann transport, 2 runs (8 atoms, 8 bands): 4 s (180 irreducible k-points) and 5 s (75 irreducible k-points) on 4 vCPUs (AMD EPYC).", "Together these used 20 vCPU-minutes."]}}